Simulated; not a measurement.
{"material": "Y₃Si₅ on c-BN(110)", "family": "contacts to nitride semiconductors", "design": {"semiconductor": "c-BN", "face": "(110)", "contact": "Y3Si5"}, "name": "Y₃Si₅ on c-BN(110)", "semiconductor": "c-BN", "semiconductor_face": "(110)", "contact": "Y3Si5", "contact_structure": "AlB₂ type with ordered vacancies", "contact_space_group": "P-62m", "spin": "none, so any magnetic order is left out", "terminating_element": null, "segregated_element": null, "method": "Periodic cells of alternating semiconductor and contact, each with two interfaces and its own orientation of the contact, which takes the strain. The learned potential PET-MAD chose each cell's endings and arrangement. Our DFT code then relaxed all but the semiconductor's middle in r²SCAN (PAW, 480 eV). A barrier joins r²SCAN's Fermi level to the bulk's HSE06 band edges through the electrostatic potential in that middle, with spin–orbit coupling in the valence edge. It and the interface energy are means of the cell's two interfaces. The interface energy is against the bulk semiconductor and the strained contact, whose strain energy is the learned potential's, at the chemical potentials given, which are in the middle of any range that is left free, and against the pure element for any added atoms. That with no reservoir has each cell at the potentials that favour it least, of those that the two crystals allow. A relaxation has settled once its forces are under 0.12 eV/Å and the next step promises under 0.03 eV, or once they are under 0.35 eV/Å and two steps have gained under 0.03 eV.", "check_against_measurements": {"summary": "This method failed its comparison with measurements on such contacts. Against published electron barriers of 13 contacts on GaN and AlN, it was 1.16 eV off (root mean square), though studies of n-type and p-type layers differ by more than that among themselves. Within one study, the difference between two contacts was 1.00 eV off, which is worse than the 0.42 eV of predicting none. AlGaN₂, BN, most compounds and interface energies are unchecked. That comparison came before the search was made to favour stoichiometric faces, and a rerun of most of its cases was still worse than predicting none. The calculated gaps of GaN and AlN are 3.15 and 5.61 eV, against a measured 3.43 (Liu et al., MRS Proceedings) and 6.02 (Physical Review B 82, 075208, 2010). So these values are this method's, and aren't known to be a real contact's.", "properties": {}}, "notes": ["every interface is clean and at 0 K; the search lets the outer 3 to 4 Å of each crystal mix, which for a reactive metal can take up most or all of the contact, as that may be only 11 Å thick", "the search is short and can miss the lowest arrangement, and the barriers have no image lowering or band bending", "the k-mesh is shifted to leave out the zone's centre, so states at a band's very edge aren't sampled; a negative barrier means that the Fermi level lies in the band, and its size is rough", "VASP supplied the band edges' small steps from the k-mesh to the true extrema, and the spin–orbit shift", "in choosing the cells, any more or less N than a stoichiometric face has was priced at whichever end of the semiconductor's range of chemical potentials favours it least"], "electron_barrier_eV": 2.66, "hole_barrier_eV": 3.13, "hse06_band_gap_eV": 5.78, "interface_energy_J_per_m2": 1.85, "interface_energy_with_no_reservoir_J_per_m2": 3.42, "values_are": "means over the cells", "cells_without_a_result": 0, "barrier_standard_error_eV": 0.22, "barrier_standard_error_is": "from the difference between a cell's two interfaces", "chemical_potentials_against_the_elements_eV": {"B": -1.32, "N": -1.32, "Y": -0.96, "Si": -0.58}, "cells": [{"contact_face": "(10-10)", "contact_strains_percent": [6.3, -5.7], "area_angstrom2": 27.7, "formula": "B41N43Si9Y9", "electron_barrier_eV": 2.52, "hole_barrier_eV": 3.26, "interface_energy_J_per_m2": 1.64, "rough_electron_barriers_at_the_semiconductors_upper_and_lower_faces_from_the_field_in_its_middle_eV": [2.66, 2.39], "k_mesh": [6, 4, 1], "largest_force_eV_per_angstrom": 0.252, "relaxation_settled": true, "thickest_mixed_layer_angstrom": 0.0, "contact_atoms": 18, "contact_atoms_over_3.6_angstrom_from_the_semiconductors": 11, "structure_from_the_learned_potential": {"lattice_angstrom": [[2.555, 3.613, 0.0], [-5.11, 3.613, 0.0], [-1.935, -1.164, 32.45]], "species": ["Y", "Si", "Si", "Y", "Y", "N", "B", "N", "N", "N", "B", "B", "N", "B", "N", "N", "B", "B", "B", "N", "N", "N", "B", "B", "N", "N", "N", "B", "B", "B", "N", "N", "N", "B", "B", "B", "N", "N", "N", "B", "B", "B", "N", "N", "N", "B", "B", "B", "N", "N", "N", "B", "B", "B", "N", "N", "N", "B", "B", "B", "N", "B", "B", "N", "B", "N", "B", "N", "N", "N", "B", "B", "B", "N", "B", "B", "N", "N", "B", "N", "N", "B", "N", "B", "B", "B", "N", "N", "N", "Y", "Y", "Si", "Si", "Y", "Y", "Si", "Si", "Y", "Si", "Si", "Si", "Y"], "cartesian_positions_angstrom": [[0.56, 1.762, -11.598], [-1.65, 6.018, -11.151], [0.271, 4.657, -11.035], [-2.135, 3.581, -9.318], [1.931, 3.519, -8.94], [-3.852, 4.831, -8.609], [1.248, 1.775, -7.148], [-2.542, 2.616, -7.075], [-0.022, 2.709, -7.047], [-2.544, 6.241, -6.972], [-1.273, 5.584, -6.772], [-1.262, 1.983, -6.775], [-3.848, 4.474, -5.791], [0.002, 3.604, -5.758], [1.283, 4.484, -5.776], [-1.276, 4.49, -5.762], [-2.55, 7.191, -5.739], [-2.568, 3.632, -5.739], [1.276, 1.796, -4.48], [0.001, 2.705, -4.482], [-2.556, 2.702, -4.478], [-2.557, 6.315, -4.458], [-1.27, 1.808, -4.441], [-1.284, 5.425, -4.427], [-1.278, 4.517, -3.194], [-3.832, 4.517, -3.194], [-1.278, 0.903, -3.194], [-2.555, 3.613, -3.194], [-5.11, 3.613, -3.194], [0.0, 3.613, -3.194], [-2.555, 2.71, -1.916], [-2.555, 6.323, -1.916], [0.0, 2.71, -1.916], [-1.278, 5.42, -1.916], [1.278, 1.807, -1.916], [-1.278, 1.807, -1.916], [-1.278, 4.517, -0.639], [-3.832, 4.517, -0.639], [-1.278, 0.903, -0.639], [-2.555, 3.613, -0.639], [0.0, 0.0, -0.639], [0.0, 3.613, -0.639], [-2.555, 2.71, 0.639], [-2.555, 6.323, 0.639], [0.0, 2.71, 0.639], [-1.278, 5.42, 0.639], [-3.832, 5.42, 0.639], [-1.278, 1.807, 0.639], [-1.278, 4.517, 1.916], [-3.832, 4.517, 1.916], [-1.278, 0.903, 1.916], [-2.555, 3.613, 1.916], [-5.11, 3.613, 1.916], [0.0, 3.613, 1.916], [-2.555, 2.71, 3.194], [-2.555, 6.323, 3.194], [0.0, 2.71, 3.194], [-1.278, 5.42, 3.194], [1.278, 1.807, 3.194], [-1.278, 1.807, 3.194], [-1.29, 0.9, 4.467], [-0.007, 3.609, 4.46], [-0.008, 0.003, 4.461], [-3.834, 4.511, 4.467], [-2.549, 3.612, 4.468], [-1.276, 4.516, 4.475], [1.274, 1.816, 5.703], [-0.003, 2.703, 5.726], [-2.559, 6.323, 5.747], [-2.555, 2.702, 5.758], [-1.278, 1.799, 5.742], [-1.278, 5.411, 5.755], [-0.009, 0.013, 6.985], [-3.821, 4.494, 7.027], [-0.009, 3.596, 7.012], [-2.538, 3.588, 7.03], [1.261, 4.493, 7.025], [-1.276, 4.5, 7.057], [1.262, 1.963, 8.054], [0.003, 2.623, 8.221], [-2.568, 6.317, 8.311], [-1.274, 1.764, 8.341], [-2.558, 2.692, 8.359], [-1.266, 5.365, 8.387], [0.008, 0.166, 9.424], [-2.57, 3.771, 9.455], [-1.136, 0.977, 9.67], [-1.414, 4.57, 9.712], [-3.841, 4.135, 10.02], [0.049, 2.87, 10.532], [-1.388, 5.932, 11.65], [-3.656, 4.904, 13.217], [-1.668, 3.467, 13.223], [1.162, 4.218, 13.793], [-1.375, 6.02, 15.308], [0.828, 1.76, 15.478], [-1.101, 3.113, 15.648], [1.251, 4.166, 17.298], [-2.964, 4.436, 17.3], [-1.108, 3.123, 18.957], [0.808, 1.771, 19.091], [-1.381, 6.026, 19.312]]}, "structure_relaxed_in_r2scan": {"lattice_angstrom": [[2.555, 3.613, 0.0], [-5.11, 3.613, 0.0], [-2.126, -0.994, 32.492]], "species": ["Y", "Si", "Si", "Y", "Y", "N", "B", "N", "N", "N", "B", "B", "N", "B", "N", "N", "B", "B", "B", "N", "N", "N", "B", "B", "N", "N", "N", "B", "B", "B", "N", "N", "N", "B", "B", "B", "N", "N", "N", "B", "B", "B", "N", "N", "N", "B", "B", "B", "N", "N", "N", "B", "B", "B", "N", "N", "N", "B", "B", "B", "N", "B", "B", "N", "B", "N", "B", "N", "N", "N", "B", "B", "B", "N", "B", "B", "N", "N", "B", "N", "N", "B", "N", "B", "B", "B", "N", "N", "N", "Y", "Y", "Si", "Si", "Y", "Y", "Si", "Si", "Y", "Si", "Si", "Si", "Y"], "cartesian_positions_angstrom": [[0.701, 1.674, -11.705], [-1.512, 5.92, -11.156], [0.412, 4.588, -11.134], [-2.078, 3.533, -9.266], [2.09, 3.416, -9.002], [-3.795, 4.806, -8.583], [1.262, 1.788, -7.146], [-2.536, 2.658, -7.015], [-0.026, 2.698, -7.048], [-2.551, 6.283, -6.94], [-1.28, 5.591, -6.832], [-1.264, 2.007, -6.756], [-3.839, 4.498, -5.777], [-0.001, 3.613, -5.786], [1.277, 4.504, -5.764], [-1.274, 4.51, -5.769], [-2.547, 7.224, -5.758], [-2.566, 3.647, -5.761], [1.282, 1.804, -4.489], [0.002, 2.71, -4.473], [-2.559, 2.716, -4.467], [-2.556, 6.327, -4.458], [-1.278, 1.821, -4.442], [-1.284, 5.43, -4.451], [-1.278, 4.517, -3.194], [-3.832, 4.517, -3.194], [-1.278, 0.903, -3.194], [-2.555, 3.613, -3.194], [-5.11, 3.613, -3.194], [0.0, 3.613, -3.194], [-2.555, 2.71, -1.916], [-2.555, 6.323, -1.916], [0.0, 2.71, -1.916], [-1.278, 5.42, -1.916], [1.278, 1.807, -1.916], [-1.278, 1.807, -1.916], [-1.278, 4.517, -0.639], [-3.832, 4.517, -0.639], [-1.278, 0.903, -0.639], [-2.555, 3.613, -0.639], [0.0, 0.0, -0.639], [0.0, 3.613, -0.639], [-2.555, 2.71, 0.639], [-2.555, 6.323, 0.639], [0.0, 2.71, 0.639], [-1.278, 5.42, 0.639], [-3.832, 5.42, 0.639], [-1.278, 1.807, 0.639], [-1.278, 4.517, 1.916], [-3.832, 4.517, 1.916], [-1.278, 0.903, 1.916], [-2.555, 3.613, 1.916], [-5.11, 3.613, 1.916], [0.0, 3.613, 1.916], [-2.555, 2.71, 3.194], [-2.555, 6.323, 3.194], [0.0, 2.71, 3.194], [-1.278, 5.42, 3.194], [1.278, 1.807, 3.194], [-1.278, 1.807, 3.194], [-1.282, 0.9, 4.464], [-0.006, 3.611, 4.472], [-0.001, 0.004, 4.464], [-3.832, 4.517, 4.466], [-2.557, 3.607, 4.479], [-1.285, 4.514, 4.472], [1.276, 1.82, 5.718], [-0.004, 2.707, 5.735], [-2.552, 6.327, 5.74], [-2.557, 2.704, 5.76], [-1.281, 1.803, 5.749], [-1.276, 5.412, 5.764], [-0.016, 0.024, 6.995], [-3.823, 4.509, 7.017], [-0.008, 3.619, 7.047], [-2.538, 3.611, 7.033], [1.262, 4.512, 7.015], [-1.278, 4.522, 7.058], [1.256, 1.958, 8.088], [0.011, 2.652, 8.237], [-2.578, 6.34, 8.298], [-1.267, 1.792, 8.339], [-2.556, 2.718, 8.34], [-1.265, 5.406, 8.401], [-0.006, 0.184, 9.426], [-2.579, 3.806, 9.438], [-1.135, 1.01, 9.647], [-1.431, 4.607, 9.7], [-3.852, 4.203, 9.965], [0.044, 2.894, 10.589], [-1.417, 5.978, 11.671], [-3.687, 4.966, 13.251], [-1.724, 3.557, 13.297], [1.117, 4.29, 13.812], [-1.423, 6.089, 15.329], [0.773, 1.838, 15.475], [-1.141, 3.188, 15.718], [1.252, 4.214, 17.274], [-3.084, 4.555, 17.306], [-1.148, 3.198, 18.89], [0.754, 1.86, 19.108], [-1.43, 6.102, 19.358]]}}, {"contact_face": "(10-10)", "contact_strains_percent": [6.3, -5.7], "area_angstrom2": 27.7, "formula": "B41N42Si9Y9", "electron_barrier_eV": 2.79, "hole_barrier_eV": 2.99, "interface_energy_J_per_m2": 2.07, "rough_electron_barriers_at_the_semiconductors_upper_and_lower_faces_from_the_field_in_its_middle_eV": [2.37, 3.21], "k_mesh": [6, 4, 1], "largest_force_eV_per_angstrom": 0.267, "relaxation_settled": true, "thickest_mixed_layer_angstrom": 0.0, "contact_atoms": 18, "contact_atoms_over_3.6_angstrom_from_the_semiconductors": 14, "structure_from_the_learned_potential": {"lattice_angstrom": [[2.555, 3.613, 0.0], [-5.11, 3.613, 0.0], [-1.416, 1.08, 32.306]], "species": ["Y", "Si", "Si", "Y", "Y", "N", "N", "N", "B", "B", "B", "N", "B", "N", "N", "B", "B", "N", "N", "N", "B", "B", "N", "N", "N", "B", "B", "B", "N", "N", "N", "B", "B", "B", "N", "N", "N", "B", "B", "B", "N", "N", "N", "B", "B", "B", "N", "N", "N", "B", "B", "B", "N", "N", "N", "B", "B", "B", "B", "B", "B", "N", "N", "N", "B", "B", "B", "N", "N", "N", "B", "B", "B", "N", "N", "N", "B", "B", "B", "N", "N", "N", "B", "B", "B", "N", "N", "N", "Y", "Y", "Si", "Si", "Y", "Y", "Si", "Si", "Y", "Si", "Si", "Si", "Y"], "cartesian_positions_angstrom": [[-0.144, 2.507, -11.138], [-2.44, 6.836, -10.6], [-0.468, 5.392, -10.53], [-2.725, 4.239, -9.026], [-1.266, 1.127, -7.96], [-2.671, 2.815, -7.145], [0.12, 2.791, -7.126], [-2.567, 6.237, -7.116], [-1.271, 5.66, -6.819], [1.261, 2.026, -6.791], [-2.545, 3.606, -5.807], [-1.267, 4.521, -5.802], [0.015, 3.602, -5.774], [-3.852, 4.529, -5.748], [1.279, 4.443, -5.675], [-0.023, 0.054, -5.653], [-1.281, 1.794, -4.485], [-2.554, 2.718, -4.497], [-0.017, 2.701, -4.475], [-2.543, 6.309, -4.461], [-1.264, 5.421, -4.45], [1.266, 1.823, -4.428], [-1.278, 4.517, -3.194], [-3.832, 4.517, -3.194], [-1.278, 0.903, -3.194], [-2.555, 3.613, -3.194], [-5.11, 3.613, -3.194], [0.0, 3.613, -3.194], [-2.555, 2.71, -1.916], [-2.555, 6.323, -1.916], [0.0, 2.71, -1.916], [-1.278, 5.42, -1.916], [1.278, 1.807, -1.916], [-1.278, 1.807, -1.916], [-1.278, 4.517, -0.639], [-3.832, 4.517, -0.639], [-1.278, 0.903, -0.639], [-2.555, 3.613, -0.639], [0.0, 0.0, -0.639], [0.0, 3.613, -0.639], [-2.555, 2.71, 0.639], [-2.555, 6.323, 0.639], [0.0, 2.71, 0.639], [-1.278, 5.42, 0.639], [-3.832, 5.42, 0.639], [-1.278, 1.807, 0.639], [-1.278, 4.517, 1.916], [-3.832, 4.517, 1.916], [-1.278, 0.903, 1.916], [-2.555, 3.613, 1.916], [-5.11, 3.613, 1.916], [0.0, 3.613, 1.916], [-2.555, 2.71, 3.194], [-2.555, 6.323, 3.194], [0.0, 2.71, 3.194], [-1.278, 5.42, 3.194], [1.278, 1.807, 3.194], [-1.278, 1.807, 3.194], [-0.001, -0.007, 4.457], [-2.557, 3.608, 4.457], [-0.002, 3.606, 4.459], [-1.279, 0.896, 4.474], [-1.28, 4.511, 4.473], [-3.835, 4.512, 4.477], [-1.281, 1.798, 5.734], [1.271, 1.801, 5.736], [-1.281, 5.41, 5.733], [-2.561, 2.695, 5.748], [-2.56, 6.312, 5.752], [-0.005, 2.697, 5.751], [-0.003, -0.005, 6.994], [-2.555, 3.608, 6.988], [-0.007, 3.6, 7.005], [-1.282, 0.886, 7.031], [-1.285, 4.507, 7.024], [-3.832, 4.499, 7.033], [1.27, 1.802, 8.282], [-1.281, 5.4, 8.289], [-1.281, 1.775, 8.302], [-0.005, 2.65, 8.321], [-2.568, 6.289, 8.338], [-2.555, 2.673, 8.335], [-0.011, 0.142, 9.377], [-2.55, 3.756, 9.392], [-0.007, 3.628, 9.498], [-1.281, 4.47, 9.554], [1.277, 4.444, 9.612], [-3.841, 4.436, 9.635], [-0.184, 5.306, 11.427], [0.894, 1.84, 11.892], [-1.875, 6.521, 13.466], [1.306, 4.276, 13.647], [-1.552, 3.587, 14.143], [0.998, 1.784, 15.673], [-1.202, 6.047, 15.798], [0.732, 4.685, 16.047], [-1.638, 3.647, 17.655], [-2.504, 6.966, 17.654], [0.73, 4.686, 19.304], [-1.196, 6.044, 19.492], [0.995, 1.782, 19.638]]}, "structure_relaxed_in_r2scan": {"lattice_angstrom": [[2.555, 3.613, 0.0], [-5.11, 3.613, 0.0], [-1.314, 0.737, 32.389]], "species": ["Y", "Si", "Si", "Y", "Y", "N", "N", "N", "B", "B", "B", "N", "B", "N", "N", "B", "B", "N", "N", "N", "B", "B", "N", "N", "N", "B", "B", "B", "N", "N", "N", "B", "B", "B", "N", "N", "N", "B", "B", "B", "N", "N", "N", "B", "B", "B", "N", "N", "N", "B", "B", "B", "N", "N", "N", "B", "B", "B", "B", "B", "B", "N", "N", "N", "B", "B", "B", "N", "N", "N", "B", "B", "B", "N", "N", "N", "B", "B", "B", "N", "N", "N", "B", "B", "B", "N", "N", "N", "Y", "Y", "Si", "Si", "Y", "Y", "Si", "Si", "Y", "Si", "Si", "Si", "Y"], "cartesian_positions_angstrom": [[-0.1, 2.507, -11.19], [-2.39, 6.836, -10.687], [-0.453, 5.408, -10.598], [-2.71, 4.231, -9.066], [-1.263, 1.144, -7.99], [-2.685, 2.818, -7.141], [0.118, 2.804, -7.105], [-2.575, 6.257, -7.096], [-1.282, 5.676, -6.808], [1.256, 2.039, -6.78], [-2.543, 3.622, -5.822], [-1.274, 4.534, -5.792], [0.014, 3.617, -5.774], [-3.851, 4.536, -5.745], [1.281, 4.463, -5.685], [-0.027, 0.058, -5.682], [-1.28, 1.8, -4.502], [-2.554, 2.718, -4.493], [-0.017, 2.705, -4.466], [-2.546, 6.317, -4.457], [-1.268, 5.431, -4.458], [1.264, 1.825, -4.441], [-1.278, 4.517, -3.194], [-3.832, 4.517, -3.194], [-1.278, 0.903, -3.194], [-2.555, 3.613, -3.194], [-5.11, 3.613, -3.194], [0.0, 3.613, -3.194], [-2.555, 2.71, -1.916], [-2.555, 6.323, -1.916], [0.0, 2.71, -1.916], [-1.278, 5.42, -1.916], [1.278, 1.807, -1.916], [-1.278, 1.807, -1.916], [-1.278, 4.517, -0.639], [-3.832, 4.517, -0.639], [-1.278, 0.903, -0.639], [-2.555, 3.613, -0.639], [0.0, 0.0, -0.639], [0.0, 3.613, -0.639], [-2.555, 2.71, 0.639], [-2.555, 6.323, 0.639], [0.0, 2.71, 0.639], [-1.278, 5.42, 0.639], [-3.832, 5.42, 0.639], [-1.278, 1.807, 0.639], [-1.278, 4.517, 1.916], [-3.832, 4.517, 1.916], [-1.278, 0.903, 1.916], [-2.555, 3.613, 1.916], [-5.11, 3.613, 1.916], [0.0, 3.613, 1.916], [-2.555, 2.71, 3.194], [-2.555, 6.323, 3.194], [0.0, 2.71, 3.194], [-1.278, 5.42, 3.194], [1.278, 1.807, 3.194], [-1.278, 1.807, 3.194], [0.007, 0.003, 4.466], [-2.556, 3.614, 4.47], [0.002, 3.618, 4.459], [-1.272, 0.904, 4.471], [-1.279, 4.518, 4.472], [-3.829, 4.524, 4.478], [-1.279, 1.804, 5.744], [1.282, 1.808, 5.754], [-1.275, 5.427, 5.744], [-2.548, 2.713, 5.754], [-2.554, 6.328, 5.752], [-0.002, 2.708, 5.736], [0.005, 0.006, 7.022], [-2.558, 3.617, 7.04], [-0.008, 3.619, 6.982], [-1.282, 0.9, 7.024], [-1.281, 4.521, 7.01], [-3.83, 4.522, 7.033], [1.281, 1.804, 8.338], [-1.267, 5.432, 8.318], [-1.301, 1.814, 8.318], [-0.009, 2.676, 8.291], [-2.554, 6.311, 8.331], [-2.556, 2.708, 8.33], [0.003, 0.126, 9.452], [-2.554, 3.71, 9.604], [-0.003, 3.752, 9.288], [-1.248, 4.478, 9.539], [1.251, 4.447, 9.583], [-3.854, 4.52, 9.591], [-0.196, 5.166, 11.466], [1.178, 1.354, 11.95], [-1.768, 6.169, 13.64], [1.441, 3.951, 13.7], [-1.386, 3.234, 14.231], [1.157, 1.431, 15.72], [-1.024, 5.695, 15.89], [0.885, 4.334, 16.155], [-1.529, 3.339, 17.728], [-2.302, 6.573, 17.722], [0.88, 4.342, 19.274], [-1.025, 5.697, 19.559], [1.138, 1.436, 19.69]]}}], "notes_on_the_results": {"notes": ["the search could add or remove atoms at the chemical potentials given, as if from a reservoir, and the interface energy includes what that gained; had the two crystals been their only source, with pure elements left over, the same cells would give 3.42 J/m², or less if those elements reacted in turn"]}, "run_times": ["structure search with the learned potential PET-MAD, 2 runs (101 to 102 atoms): 614 to 829 s each on 16 vCPUs (AMD EPYC).", "r²SCAN relaxation in our DFT code, 2 runs (101 to 102 atoms): 156 to 230 s each on 16 vCPUs (AMD EPYC).", "r²SCAN single point in our DFT code (102 atoms): 85 s on 16 vCPUs (AMD EPYC).", "r²SCAN single point in our DFT code (101 atoms): 38 s on 16 vCPUs (AMD EPYC)."]}